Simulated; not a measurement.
{"formula": "Y2ZnS4", "space_group": "Pnma", "property": "point defect", "of": {"defect": "Zr on Y's site", "site": ["Y", "4a", 0, 0, 0]}, "method": {"name": "DD-RSH-CAM supercell at one k-point, with the atoms held where r²SCAN left them after a search in PBEsol, and corrected for its size", "program": "VASP 6.6.1, with our DFT code for the band gap and the permittivities, and pydefect 0.10.1 for the correction", "known_error": "Seventeen donors' levels were 0.19 eV from measured ones on average, but the six deeper than 0.1 eV were 0.4 off and the worst 1.7."}, "notes": ["VASP then ran DD-RSH-CAM on four of the defect's structures and on the perfect cell, with the atoms held. Those are the states that were stable in r²SCAN or might become so, with any other spin that lay lowest in PBEsol but that neither of the two could hold, and the hybrid hasn't tested any other charge. The valence-band top is the perfect cell's highest level, moved by r²SCAN's step from its k-point to the true top, and the gap of 4.0 eV is DD-RSH-CAM's by our DFT code. DD-RSH-CAM's share of exact exchange falls from 100% at short range to 18% at long range, which is the inverse of the crystal's electronic permittivity, and is half way between at 0.4 Å.", "Where Zr has a partly filled d or f shell, its levels are less sure, since its structures and spins come from semilocal functionals, and a hybrid too can misplace such a shell.", "Each charge's spin was chosen at a k-point that splits degenerate levels, and in PBEsol unless another came close there, so a higher one may be the true one. Only the nearest neighbours are listed, so longer bonds may be left out.", "The remaining notes are on the crystal's structure and ground state.", "The gap in r²SCAN is typically 20 to 30% too narrow, by our tests."], "caution": "The crystal's structure or ground state is in some doubt; see the notes after the results.", "structure": {"cell": {"a": 13.518, "b": 7.892, "c": 6.306}, "sites": [["Y", "4a", 0, 0, 0], ["Y", "4c", 0.2336, 0.25, 0.4947], ["Zn", "4c", 0.4081, 0.25, 0.912], ["S", "4c", 0.0687, 0.25, 0.7414], ["S", "4c", 0.4096, 0.25, 0.2738], ["S", "8d", 0.1679, 0.5158, 0.2463]], "relaxed_in": "r²SCAN", "starting_structure": "a calculated one from the Materials Project"}, "values": {"host_band_gap_eV": 3.97, "stable_charges": [1, 0, -1], "transition_levels": [{"charges": "+1/0", "above_valence_band_eV": 2.8, "below_conduction_band_eV": 1.17}, {"charges": "0/-1", "above_valence_band_eV": 3.69, "below_conduction_band_eV": 0.28}]}, "ground_state": {"method": "r²SCAN", "program": "our DFT code", "energy_above_hull_meV_per_atom": 17, "magnetic_order": "none"}, "notes_on_the_results": {"notes": ["Charges from +1 to −3 were calculated, in a supercell of 56 atoms whose images lie 10.1 Å apart. There, at one mean-value k-point, away from Γ, VASP relaxed 19 defect structures with PBEsol, and then, with r²SCAN, the best at each charge that the defect held. A relaxation stops, often at its first step in the second functional, once it is predicted to gain under 4 meV more in the first or 8 meV in the second, and that gain is counted. One that runs out of steps may have up to 50 meV left. The size correction (after Kumagai and Oba) uses a static permittivity of 11.8 to 14.0 by axis. Of two sites it is on the one that is lowest at a charge of +1, by 0.34 eV in PBEsol. Its other charges were started only there, and on another site its levels may differ.", "As the Fermi level rises through the gap, the defect's charge goes from +1 to 0, then −1. (+1/0) lies 2.80 eV above the valence-band top and 1.17 eV below the conduction-band bottom. (0/−1) lies 3.69 eV above the valence-band top and 0.28 eV below the conduction-band bottom.", "Counting from the valence-band top, the study from r²SCAN's energies, in HSE06's gap of 3.4 eV, has (+1/0) at 2.44 eV; (0/−1) at 3.18 eV. That puts (+1/0) 0.94 eV and (0/−1) 0.20 eV below HSE06's conduction-band bottom.", "At a charge of +1, it has 6 S at 2.58 to 2.61 Å, where Y had 6 S at 2.72 to 2.75 Å. At a charge of 0, with one unpaired electron and 82% of the atoms' spin on one Zr, it has 6 S at 2.65 Å, where Y had 6 S at 2.72 to 2.75 Å. At a charge of −1, with two unpaired electrons and 73% of the atoms' spin on one Zr, it has 6 S at 2.68 to 2.71 Å, where Y had 6 S at 2.72 to 2.75 Å.", "The remaining notes are on the crystal's structure and ground state.", "Learned potentials relaxed some other structures of this formula and put them higher, and DFT didn't calculate them, so one may still be lower."]}, "run_times": {"this_property": ["Our DFT code, r²SCAN DFPT permittivity and Born charges with their ground state (28 atoms, 24 k-points, further k-points of its own for the field's response): 3.4 min on 16 vCPUs (AMD EPYC).", "Our DFT code, RPA@r²SCAN dielectric matrix at one q-point with its ground state (28 atoms, 2 k-points, 2,806 empty bands, 100 eV screening cutoff): 2.6 min on 16 vCPUs (AMD EPYC).", "Our DFT code, DD-RSH-CAM single point (28 atoms, 18 k-points): 2.6 min on 32 vCPUs (Intel Xeon).", "Our DFT code, r²SCAN single point (28 atoms, 18 k-points): 12 s on 4 vCPUs (AMD EPYC 9R45).", "Our DFT code, HSE06 single point (28 atoms, 18 k-points): 1.9 min on 32 vCPUs (AMD EPYC).", "Our DFT code, r²SCAN single point with band energies (28 atoms, 32 k-points, bands at 4 k-points): 35 s on 4 vCPUs (Intel Xeon 6975P-C).", "Our DFT code, r²SCAN DFPT Γ-point phonons, permittivity and Born charges with their ground state (28 atoms, 24 k-points, further k-points of its own for the field's response): 6.5 min on 16 vCPUs (AMD EPYC).", "pydefect, finite-size charge corrections, 24 runs: 2 to 3 s each on 4 vCPUs, summing to 51 s.", "Its runs, timed or not, include those on the perfect crystal, and the semilocal search for the defect's structures."]}}